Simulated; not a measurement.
{"formula": "ThGa", "space_group": "Pnma", "property": "Bader charges", "method": {"name": "r²SCAN, with Bader's analysis of the density", "program": "our DFT code", "known_error": "In our tests on over 100 crystals, our DFT code's and VASP's mean charges of an element differed by 0.01 e in the median, and by about 0.3 e at most, in perchlorates, where our DFT code's match a calculation with all the electrons."}, "notes": ["A Bader charge is not an oxidation state: in a salt it's usually smaller, and in an alloy it also counts how the atoms share the space.", "Our own script averages the atoms' charges, and gives any maximum of the density on a bond between two like atoms of a non-metal or metalloid to those atoms.", "Electrons between the atoms, as in an electride, count as an atom's unless the density has a maximum there.", "The values leave out spin–orbit coupling."], "caution": "The crystal's structure or ground state is in some doubt; see the notes after the results.", "values": {"mean_charges_e": {"Th": 1.23, "Ga": -1.23}, "mean_basin_volumes_Å3": {"Th": 27.7, "Ga": 24.0}}, "structure": {"cell": {"a": 16.468, "b": 4.137, "c": 6.066}, "sites": [["Th", "4c", 0.0359, 0.25, 0.2512], ["Th", "4c", 0.2863, 0.25, 0.5147], ["Ga", "4c", 0.1072, 0.25, 0.7565], ["Ga", "4c", 0.357, 0.25, 0.0069]], "relaxed_in": "r²SCAN", "starting_structure": "a measured one from the Crystallography Open Database"}, "ground_state": {"method": "r²SCAN", "program": "our DFT code", "energy_above_hull_meV_per_atom": 0, "magnetic_order": "ferromagnetic", "kind_of_order_is_decided_in_this_method": false}, "notes_on_the_results": {"notes": ["The remaining notes are on the crystal's structure and ground state.", "The magnetic order is undecided, since a rougher run with opposed spins, which are slight within the atomic spheres, ended near or below parallel spins and wasn't followed up. DFT often gives a metal weak moments that the real one lacks, so this one's may not be real."]}, "run_times": {"this_property": ["Our DFT code, r²SCAN single point with Bader charges (16 atoms, 216 k-points, spin-polarised): 3.0 min on 16 vCPUs (AMD EPYC)."]}}